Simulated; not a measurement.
{"formula": "TaPd7", "space_group": "I4/mmm", "property": "orbital make-up of the electronic states", "method": {"name": "r²SCAN, with Löwdin's projections of the states", "program": "our DFT code", "known_error": "In our tests on 61 crystals, our DFT code and VASP agreed within 0.05 eV on a centre and 1 point on a share nine times in ten, but another choice of orbitals often changes a share by 10 to 60% of itself, and typically moves a centre by 0.1 eV, or by 0.3 for an early metal's d and 0.7 for a metal's p."}, "notes": ["Our DFT code projects the states on free atoms' orbitals, made orthogonal by Löwdin's method, and our own script averages over energy, so counts and shares are approximate.", "A shell's centre is the mean energy of the middle 80% of its filled states, over all its element's atoms, and its marks are the means around their 10% and 90% points. Its count includes its share of the bonds, so a formally empty shell has one too.", "Energies are from the Fermi level, and states are counted down to −12 eV, or −17 for Ta 5d. A shell may have gaps between its marks, so its centre is a mean and needn't be a level. Weight in a distant band can pull a mark far out, and the centre too.", "Densities of states are of both spins, and are converged to about 5%, except beside narrow peaks and in dips. Those at the Fermi level are averaged over about 0.1 eV, so beside a steep edge they take in its tail.", "The rest of the states lies in shells that aren't named, such as most elements' outer s, or in no orbital, as between the atoms. Most metals' empty p shells aren't projected on, so their neighbours' counts and shares take in part of that weight.", "These states are calculated without spin–orbit coupling, which would split Ta 5d."], "values": {"filled_shells": {"Ta 5d": {"electrons_per_atom": 3.6, "centre_eV": -3.71, "lower_mark_eV": -5.6, "upper_mark_eV": -1.2}, "Pd 4d": {"electrons_per_atom": 9.3, "centre_eV": -3.0, "lower_mark_eV": -5.1, "upper_mark_eV": -0.9}}, "states_at_the_fermi_level_per_eV_per_atom": 0.33, "mean_states_per_eV_per_atom_in_ranges_from_the_fermi_level": {"−1.5 to 0 eV": 1.18, "−0.3 to 0 eV": 0.39, "0 to 0.3 eV": 0.4, "0 to 1.5 eV": 0.57}, "shares_at_the_fermi_level_percent": {"Pd 4d": 70, "Ta 5d": 11, "the rest": 19}, "states_at_the_fermi_level_per_eV_per_atom_of_its_element": {"Ta 5d": 0.29, "Pd 4d": 0.27}}, "structure": {"cell": {"a": 3.951, "c": 15.467}, "sites": [["Ta", "2a", 0, 0, 0], ["Pd", "2b", 0, 0, 0.5], ["Pd", "4e", 0, 0, 0.2518], ["Pd", "8g", 0, 0.5, 0.1208]], "relaxed_in": "r²SCAN", "starting_structure": "a calculated one from the Alexandria database"}, "ground_state": {"method": "r²SCAN", "program": "our DFT code", "energy_above_hull_meV_per_atom": 20, "magnetic_order": "none"}, "notes_on_the_results": {"notes": ["Within 1.5 eV of the Fermi level the density of states, per eV and atom and averaged over about 0.1 eV, is highest (1.68) at −0.75 eV. Within 1.5 eV of the Fermi level it is lowest (0.33) at the Fermi level."]}, "run_times": {"this_property": ["Our DFT code, r²SCAN single point with density of states (8 atoms, 9×9×9 k-mesh, 17×17×17 k-mesh for the density of states): 23 s on 16 vCPUs (AMD EPYC)."]}}